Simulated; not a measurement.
{"formula": "BaPtO3", "space_group": "P6_3mc", "property": "surface energy and band edges", "of": {"face": "(1 0 -1 0)", "termination": "Ba, with O at 0.16 Å beneath it as cut"}, "method": {"name": "r²SCAN on a slab, with HSE06 for the band edges that are marked so", "program": "dft", "known_error": "In our tests on ten faces, ionisation energies were on average 0.4 eV off in HSE06 and 0.8 in r²SCAN, and up to 1.1 and 1.7 too low (MgO), and seven faces' affinities 0.3 and 0.4 eV off on average, and up to 0.9 and 1.2; the surface energy is untested."}, "notes": ["The band edges are the crystal's own, and leave out the face's states in the gap.", "The cut breaks 18.9 Ba–O (2.76 to 2.94 Å) bonds per nm², for the two new faces together.", "The slab is bare and stoichiometric. A learned potential (PET-OMat) chose its cut and starting positions, from which r²SCAN relaxed it, with its middle held. A reconstruction may have been missed.", "The remaining notes are on the crystal's structure and ground state.", "In our tests on compounds of Rh, Ir, Pd, Pt or Au with oxygen or a halogen, the gap in r²SCAN was typically 30 to 50% narrower than HSE06's, which may itself be too wide.", "With spin–orbit coupling a gap in r²SCAN is usually too narrow, so it needn't be nearer the real one than the gap without."], "caution": "The crystal's structure or ground state is in some doubt; see the notes after the results.", "structure": {"cell": {"a": 5.703, "c": 5.557}, "sites": [["Ba", "2b", "1/3", "2/3", 0], ["Pt", "2a", 0, 0, 0.1271], ["O", "6c", 0.1502, 0.8498, 0.3757]], "relaxed_in": "r²SCAN", "starting_structure": "a calculated one from the Alexandria database", "slab": {"atoms": 50, "thickness_A": 24.7, "surface_cell": {"a": 5.56, "b": 5.7, "gamma": 90.0}}}, "values": {"surface_energy_J_per_m2": 0.53, "ionisation_energy_eV": 3.73, "electron_affinity_eV": 1.33, "ionisation_energy_hse06_eV": 4.63, "electron_affinity_hse06_eV": 0.9, "gap_at_face_eV": 2.23, "filled_surface_states_above_valence_top_eV": 0.17, "tensile_surface_stress_averaged_over_directions_N_per_m": 0.8, "outer_atoms_move_out_from_slab_middle_A": {"Ba": -0.27}}, "ground_state": {"method": "r²SCAN", "program": "dft", "energy_above_hull_meV_per_atom": 23, "magnetic_order": "none"}, "notes_on_the_results": {"notes": ["The values leave out spin–orbit coupling, which takes the crystal's gap from 2.40 to 2.23 eV, and can move both band edges.", "The remaining notes are on the crystal's structure and ground state.", "The crystal lies 23 meV per atom above another structure of this formula, one built by analogy with a form of BaMnO₃, in space group P6_3cm."]}, "run_times": {"this_property": ["The learned potential PET-OMat, first guess at the structure, which DFT may not use (10 atoms): 9 s on 4 vCPUs (Intel Xeon).", "The learned potential PET-OMat, screening and relaxations of candidate slabs, 3 runs (at most 128 atoms): from 90 s (1 face) to 4.8 min (12 faces) on 16 vCPUs, summing to 8.1 min.", "r²SCAN relaxation in a fixed cell (30 atoms, 9 k-points, cell with vacuum, 5 steps): 68 s on 4 vCPUs (Intel Xeon Platinum 8488C).", "r²SCAN relaxation in a fixed cell (50 atoms, 9 k-points, cell with vacuum, 4 steps): 4 s on one H100 GPU.", "r²SCAN single point, 3 runs: from 13 s (10 atoms, 80 k-points) to 60 s (50 atoms, 16 k-points, cell with vacuum) on 4 vCPUs, summing to 2.2 min.", "r²SCAN single point with band energies (50 atoms, 16 k-points, bands at 28 k-points, cell with vacuum): 5 s on one H100 GPU.", "r²SCAN single point with band energies (10 atoms, 4×4×4 k-mesh, bands at 1 k-point): 13 s on 4 vCPUs (Intel Xeon Platinum 8259CL).", "HSE06 single point with band energies (10 atoms, 4×4×4 k-mesh, bands at 1 k-point): 39 s on 16 vCPUs (Intel Xeon).", "r²SCAN single point, 4 runs: from 23 s (30 atoms, 9 k-points, cell with vacuum) to 84 s (40 atoms, 6 k-points, cell with vacuum) on 4 vCPUs, summing to 2.9 min.", "r²SCAN single point, 5 runs (cell with vacuum): from 15 s (60 atoms, 3 k-points) to 63 s (90 atoms, 8 k-points) on 16 vCPUs (AMD EPYC), summing to 2.8 min.", "HSE06 single point, 3 runs (cell with vacuum): from 37 s (30 atoms, 9 k-points) to 1.8 min (60 atoms, 3 k-points) on 16 vCPUs (AMD EPYC), summing to 4.1 min.", "r²SCAN relaxation in a fixed cell, 4 runs (6 k-points, cell with vacuum): from 31 s (40 atoms, 8 steps) to 1.7 min (90 atoms, 8 steps) on 16 vCPUs (AMD EPYC), summing to 3.5 min.", "r²SCAN single point with band energies, 2 runs (bands at 18 k-points, cell with vacuum): 77 s (60 atoms, 12 k-points) and 3.2 min (90 atoms, 8 k-points) on 16 vCPUs (AMD EPYC).", "Together these used 6.7 vCPU-hours and 9 s of an H100.", "These runs were for 3 cuts of its faces together."]}}